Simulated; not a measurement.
{"formula": "C5H6N4OS", "space_group": "C2/c", "property": "orbital make-up of the electronic states", "method": {"name": "r²SCAN+rVV10, with Löwdin's projections of the states", "program": "our DFT code", "known_error": "In our tests on 61 crystals, our DFT code and VASP agreed within 0.05 eV on a centre and 1 point on a share nine times in ten, but another choice of orbitals often changes a share by 10 to 60% of itself, and typically moves a centre by 0.1 eV, or by 0.3 for an early metal's d and 0.7 for a metal's p."}, "notes": ["Our DFT code projects the states on free atoms' orbitals, made orthogonal by Löwdin's method, and our own script averages over energy, so counts and shares are approximate.", "A shell's centre is the mean energy of the middle 80% of its filled states, over all its element's atoms, and its marks are the means around their 10% and 90% points. Its count includes its share of the bonds, so a formally empty shell has one too.", "Energies are from the valence-band top, and states are counted down to −12 eV. A shell may have gaps between its marks, so its centre is a mean and needn't be a level. Weight in a distant band can pull a mark far out, and the centre too.", "The shares of the highest filled and the lowest empty state are means over any states that are degenerate with them. Those within 0.3 eV can differ, since a flatter band nearby can outweigh that state.", "The rest of the states lies in shells that aren't named, such as most elements' outer s, or in no orbital, as between the atoms.", "The remaining notes are on the crystal's structure and ground state.", "In a crystal of molecules, the gap in r²SCAN+rVV10 was typically 35 to 45% narrower than by G₀W₀ in our tests."], "caution": "Some of these results are doubtful; see the notes after them.", "values": {"filled_shells": {"C 2p": {"electrons_per_atom": 2.3, "centre_eV": -6.05, "lower_mark_eV": -10.3, "upper_mark_eV": -1.7}, "H 1s": {"electrons_per_atom": 0.5, "centre_eV": -7.45, "lower_mark_eV": -10.6, "upper_mark_eV": -4.8}, "O 2p": {"electrons_per_atom": 5.0, "centre_eV": -4.41, "lower_mark_eV": -7.8, "upper_mark_eV": -2.0}, "N 2p": {"electrons_per_atom": 3.5, "centre_eV": -5.32, "lower_mark_eV": -10.2, "upper_mark_eV": -1.9}, "S 3p": {"electrons_per_atom": 4.4, "centre_eV": -1.33, "lower_mark_eV": -4.9, "upper_mark_eV": -0.1}}, "shares_within_0.3_eV_of_the_valence_band_top_percent": {"S 3p": 74, "C 2p": 12, "N 2p": 9, "O 2p": 2, "H 1s": 1, "the rest": 2}, "shares_within_0.3_eV_of_the_conduction_band_bottom_percent": {"C 2p": 56, "N 2p": 23, "S 3p": 14, "H 1s": 1, "the rest": 5}, "shares_of_the_highest_filled_state_percent": {"S 3p": 71, "C 2p": 14, "N 2p": 10, "O 2p": 2, "the rest": 2}, "shares_of_the_lowest_empty_state_percent": {"C 2p": 55, "N 2p": 24, "S 3p": 13, "H 1s": 1, "the rest": 6}}, "structure": {"cell": {"a": 15.091, "b": 7.566, "c": 12.199, "beta": 102.13}, "sites": [["C", "8f", 0.1142, 0.1306, 0.0442], ["C", "8f", 0.1347, 0.1738, 0.8549], ["C", "8f", 0.1806, 0.383, 0.39], ["C", "8f", 0.1953, 0.0347, 0.0571], ["C", "8f", 0.2401, 0.0137, 0.9683], ["H", "8f", 0.0312, 0.2786, 0.9186], ["H", "8f", 0.0439, 0.467, 0.132], ["H", "8f", 0.1014, 0.3996, 0.5803], ["H", "8f", 0.1053, 0.2372, 0.7756], ["H", "8f", 0.1282, 0.3076, 0.3356], ["H", "8f", 0.2377, 0.0567, 0.7283], ["O", "8f", 0.0574, 0.4069, 0.6305], ["N", "8f", 0.0897, 0.2, 0.9379], ["N", "8f", 0.1827, 0.418, 0.4971], ["N", "8f", 0.2097, 0.0822, 0.8648], ["N", "8f", 0.2479, 0.0502, 0.6466], ["S", "8f", 0.051, 0.1601, 0.1408]], "relaxed_in": "r²SCAN+rVV10", "starting_structure": "a measured one from the Crystallography Open Database"}, "ground_state": {"method": "r²SCAN+rVV10", "program": "our DFT code", "energy_above_hull_meV_per_atom": 126, "magnetic_order": "none"}, "notes_on_the_results": {"notes": ["What a shell has below the lowest energy that is counted, as in the 2s bands of N, O and F, is left out, so its count can be short. That limit may run through a band here, so the marks and centres of C 2p, H 1s and N 2p may depend on it.", "The remaining notes are on the crystal's structure and ground state.", "Its volume ends 5% smaller than in the measured structure from which it began. The calculation leaves out thermal and zero-point expansion."]}, "run_times": {"this_property": ["Our DFT code, r²SCAN+rVV10 single point with density of states (68 atoms, 48 k-points, 405-point k-mesh for the density of states): 1.8 min on 16 vCPUs (AMD EPYC)."]}}